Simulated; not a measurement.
{"formula": "Mo5Mn", "space_group": "Cmmm", "property": "magnetocrystalline anisotropy and orbital moments", "method": {"name": "r²SCAN with spin–orbit coupling, in the projected form, by second variation, summed by tetrahedra", "program": "dft", "known_error": "On 20 ferromagnetic metals in our tests, given their measured structures and orders, it had the measured easy direction for 16 and the anisotropy constant within a factor of two for 10, but another order can reverse its sign. r²SCAN has no unique form for spins that can tilt. On 60 random magnets with small cells, in the DFT code but with smearing, older PAW data and coarser k-meshes, the spin–orbit part in its multicollinear form, which we trust less, differed from the projected form's by a median of 21%, and had the other sign for 6. In the projected form, second variation came within 10% of self-consistent runs for 56 of the 58 of those that had both."}, "notes": ["The anisotropy field is 2K/M, the magnetic hardness is √(K/μ₀M²), and the bound on the energy product is for a coercivity as large as that field.", "The anisotropy is for 0 K, and includes the dipolar energy. We haven't tested the orbital moments against measurements.", "An element's sites are numbered as they come in the structure.", "The remaining notes are on the crystal's structure and ground state.", "r²SCAN can give a metal moments that are too large, or that the real one lacks, and can choose the wrong order."], "structure": {"cell": {"a": 4.4, "b": 13.201, "c": 3.15}, "sites": [["Mo", "2a", 0, 0, 0], ["Mo", "4i", 0, 0.3327, 0], ["Mo", "4j", 0, 0.1635, 0.5], ["Mn", "2c", 0.5, 0, 0.5]], "relaxed_in": "r²SCAN", "starting_structure": "a calculated one from the Alexandria database"}, "values": {"anisotropy_constant_MJ_per_m3": 0.31, "anisotropy_energy_meV_per_magnetic_atom": 0.18, "easy_axis": "a", "hard_axis": "c", "direction_is_clear_of_the_k_point_error": true, "anisotropy_field_T": 2.8, "magnetic_hardness_parameter": 2.25, "bound_on_the_energy_product_kJ_per_m3": 16, "spin_magnetisation_T": 0.28, "orbital_moments_μB": {"spins along a": {"Mo1": -0.001, "Mo2": 0.002, "Mn": 0.027}, "spins along b": {"Mo1": 0.002, "Mo2": -0.004, "Mn": 0.022}}}, "ground_state": {"method": "r²SCAN", "program": "dft", "energy_above_hull_meV_per_atom": 67, "magnetic_order": "ferromagnetic"}, "notes_on_the_results": {"notes": ["Spin–orbit coupling is added to the collinear state by second variation. In r²SCAN the spin moments within atomic spheres are Mo1 −0.42, Mo2 −0.32, Mo3 0.15, Mn 3.18 μB. The magnetic atoms are taken to be those of Mn.", "The easiest direction is a. Spins along b cost 0.180 meV per magnetic atom more, and along c, the hardest, 0.537. The barrier between the first two is K = 0.315 MJ/m³, to within about 0.023 from the k-points and how they are summed.", "In meV per magnetic atom, the energy along b less that along a is made of +0.186 from spin–orbit coupling in second variation with smearing, −0.018 from removing the smearing and +0.011 from the dipolar fields between the atoms (without a sample's shape). Half the change in each element's spin–orbit energy is Mo +0.175, Mn +0.018. That splits what two elements cause together equally between them, and would add up to the first part if second order were exact.", "Orbital moments are means over a site's atoms, projected on orthogonalised (Löwdin) atomic orbitals, in second variation, and positive where parallel to the atom's spin.", "The dipolar part is summed over the spin density of the run without spin–orbit coupling. It leaves out each atom's field on itself, taking an atom to be all the points that lie nearest to it. With touching spheres as the atoms, it would be +0.012 meV per magnetic atom, in place of +0.011.", "In its projected form, r²SCAN sees the spin density only along the direction that is being tested, so a tilt of the spins away from that direction has no exchange field.", "The finest k-mesh has 12,960 points. The directions' energies are summed on it by tetrahedra, which have no smearing but converge more slowly with the k-mesh. The density, the spin and orbital moments and the elements' shares have a Gaussian smearing of 0.1 eV. The PAW data and the cutoff, of 528 eV, are the defaults of the DFT code."]}, "run_times": {"this_property": ["r²SCAN single point (6 atoms, 480 k-points, spin-polarised): 37 s on 4 vCPUs (Intel Xeon).", "NumPy and SciPy, dipolar sum over the spin density: 6 s on 4 vCPUs (Intel Xeon).", "r²SCAN single point with force-theorem magnetic anisotropy, continued from the converged state, 2 runs (6 atoms, 480 k-points, spin-polarised): 5.3 min (3,840-point k-mesh for the non-self-consistent bands) and 17 min (12,960-point k-mesh for the non-self-consistent bands) on 4 vCPUs (Intel Xeon).", "Together these used 91 vCPU-minutes."]}}